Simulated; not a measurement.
{"formula": "ZnSe2", "space_group": "Pa-3", "property": "orbital make-up of the electronic states", "method": {"name": "r²SCAN, with Löwdin's projections of the states", "program": "our DFT code", "known_error": "In our tests on 61 crystals, our DFT code and VASP agreed within 0.05 eV on a centre and 1 point on a share nine times in ten, but another choice of orbitals often changes a share by 10 to 60% of itself, and typically moves a centre by 0.1 eV, or by 0.3 for an early metal's d and 0.7 for a metal's p."}, "notes": ["Our DFT code projects the states on free atoms' orbitals, made orthogonal by Löwdin's method, and our own script averages over energy, so counts and shares are approximate.", "A shell's centre is the mean energy of the middle 80% of its filled states, over all its element's atoms, and its marks are the means around their 10% and 90% points. Its count includes its share of the bonds, so a formally empty shell has one too.", "In our tests against measurement (in arXiv:1505.05245 and arXiv:2007.11150), r²SCAN put the d states of Zn and Cd 1.6 to 3.2 eV too high.", "Energies are from the valence-band top, and states are counted down to −17 eV. A shell may have gaps between its marks, so its centre is a mean and needn't be a level. Weight in a distant band can pull a mark far out, and the centre too.", "The shares of the highest filled and the lowest empty state are means over any states that are degenerate with them. Those within 0.3 eV can differ, since a flatter band nearby can outweigh that state.", "The rest of the states lies in shells that aren't named, such as most elements' outer s, or in no orbital, as between the atoms. At the lowest empty state it is so large that the named shells are a poor description. Most metals' empty p shells aren't projected on, so their neighbours' counts and shares take in part of that weight.", "These states are calculated without spin–orbit coupling, which would split Se 4p.", "The remaining notes are on the crystal's structure and ground state.", "The gap in r²SCAN is typically 20 to 30% too narrow, by our tests."], "values": {"filled_shells": {"Zn 3d": {"electrons_per_atom": 10.0, "centre_eV": -7.12, "lower_mark_eV": -7.3, "upper_mark_eV": -6.8}, "Se 4p": {"electrons_per_atom": 4.6, "centre_eV": -3.51, "lower_mark_eV": -6.7, "upper_mark_eV": -1.1}}, "shares_within_0.3_eV_of_the_valence_band_top_percent": {"Se 4p": 94, "Zn 3d": 4, "the rest": 2}, "shares_within_0.3_eV_of_the_conduction_band_bottom_percent": {"Se 4p": 63, "the rest": 37}, "shares_of_the_highest_filled_state_percent": {"Se 4p": 95, "Zn 3d": 4, "the rest": 1}, "shares_of_the_lowest_empty_state_percent": {"Se 4p": 58, "the rest": 41}}, "structure": {"cell": {"a": 6.307}, "sites": [["Zn", "4a", 0, 0, 0], ["Se", "8c", 0.3917, 0.3917, 0.3917]], "relaxed_in": "r²SCAN", "starting_structure": "a calculated one from the Materials Project"}, "ground_state": {"method": "r²SCAN", "program": "our DFT code", "energy_above_hull_meV_per_atom": 135, "magnetic_order": "none"}, "run_times": {"this_property": ["Our DFT code, r²SCAN single point with density of states (12 atoms, 4×4×4 k-mesh, 9×9×9 k-mesh for the density of states): 11 s on 16 vCPUs (AMD EPYC)."]}}